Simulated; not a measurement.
{"series": "recombinative desorption, as the site's atoms change (reaction: Br* + H* → HBr(g); crystal: Ge; face: (001)-2×1; cover of the other sites: H; site: neighbouring atoms of two dimers in one row)", "what_changes": "the site's atoms", "about": "These values are gathered from the members' own records, and the series may have further members that aren't given here. A pair of members is compared in the methods that have both. The methods disagree on it if two put it in opposite orders, each by more than any stated margin, and it's otherwise too close to tell if one is within that margin. Signs are counted likewise. A percentage is null where the mean size is within the margin. Agreement between methods doesn't show that they're right.", "quantities": [{"quantity": "the largest rise on the whole way from the reactants to the products, any desorption included, in eV", "methods_and_checks": ["Plane-wave PAW DFT on slabs in the DFT code, with no zero-point terms. A learned potential proposed the structures, r²SCAN+rVV10 converged them, and any other method is a single point on those. This sort of step missed our check against measurements. Against 6 measured barriers to the desorption of H₂ from Si, Ge and diamond, and of HCl and HBr from Ge, with zero-point terms added and the lowest of our mechanisms for each, r²SCAN+rVV10 was off by 0.33 eV on average (15% of their mean size), and too high in 4. On the same structures the error was 0.34 eV (15%) in HSE06-D3(BJ), 0.43 eV (19%) in rev-vdW-DF2, 0.49 eV (21%) in RPBE. Of 8 differences over 0.3 eV between those cases, r²SCAN+rVV10 had the right sign in 8, and was off by 0.63 eV (39%) on average. Most of the references rest on desorption peaks with an assumed prefactor, and are uncertain by about 15%. The largest misses, on diamond, are each for one mechanism. RPBE has no dispersion term, so can put a state that dispersion binds, as it does a large adsorbed molecule, far too high. The methods' agreement is therefore also counted without it. A value “on a cluster” is a hybrid's on the slab, corrected to the named method on a cluster that is cut from it, and so isn't independent of that hybrid's."], "members": [{"member": "at neighbouring atoms of two dimers in one row (Ge–Br and Ge–H)", "note": "No saddle was found.", "r²SCAN+rVV10": 2.55, "HSE06-D3(BJ)": 2.58, "rev-vdW-DF2": 2.1, "RPBE": 1.81, "ωB97M-V on a cluster": 2.65}, {"member": "at neighbouring atoms of two dimers in one row (Ge–Br and Sn–H)", "note": "Its own record lists a doubt.", "r²SCAN+rVV10": 2.12, "HSE06-D3(BJ)": 2.18, "rev-vdW-DF2": 1.7, "RPBE": 1.4, "ωB97M-V on a cluster": 2.26}], "agreement": {"margin": 0.03, "all methods but RPBE and ωB97M-V on a cluster": {"on_each_member's_sign": {"agree": 2, "disagree": 0}, "on_each_pair's_order": {"agree": 1, "disagree": 0}}, "all methods": {"on_each_member's_sign": {"agree": 2, "disagree": 0}, "on_each_pair's_order": {"agree": 1, "disagree": 0}}, "HSE06-D3(BJ) against r²SCAN+rVV10": {"on_each_member's_sign": {"agree": 2, "disagree": 0}, "on_each_pair's_order": {"agree": 1, "disagree": 0}, "mean_difference": 0.045, "mean_absolute_difference_as_percent_of_the_mean_size": 1.9, "mean_absolute_difference_in_changes_between_members_as_percent_of_their_mean_size": 7.0}, "rev-vdW-DF2 against r²SCAN+rVV10": {"on_each_member's_sign": {"agree": 2, "disagree": 0}, "on_each_pair's_order": {"agree": 1, "disagree": 0}, "mean_difference": -0.435, "mean_absolute_difference_as_percent_of_the_mean_size": 18.6, "mean_absolute_difference_in_changes_between_members_as_percent_of_their_mean_size": 7.0}, "RPBE against r²SCAN+rVV10": {"on_each_member's_sign": {"agree": 2, "disagree": 0}, "on_each_pair's_order": {"agree": 1, "disagree": 0}, "mean_difference": -0.73, "mean_absolute_difference_as_percent_of_the_mean_size": 31.3, "mean_absolute_difference_in_changes_between_members_as_percent_of_their_mean_size": 4.7}, "ωB97M-V on a cluster against r²SCAN+rVV10": {"on_each_member's_sign": {"agree": 2, "disagree": 0}, "on_each_pair's_order": {"agree": 1, "disagree": 0}, "mean_difference": 0.12, "mean_absolute_difference_as_percent_of_the_mean_size": 5.1, "mean_absolute_difference_in_changes_between_members_as_percent_of_their_mean_size": 9.3}}}, {"quantity": "the reaction energy, in eV", "methods_and_checks": ["Plane-wave PAW DFT on slabs in the DFT code, with no zero-point terms. A learned potential proposed the structures, r²SCAN+rVV10 converged them, and any other method is a single point on those. This sort of step missed our check against measurements. Against 6 measured barriers to the desorption of H₂ from Si, Ge and diamond, and of HCl and HBr from Ge, with zero-point terms added and the lowest of our mechanisms for each, r²SCAN+rVV10 was off by 0.33 eV on average (15% of their mean size), and too high in 4. On the same structures the error was 0.34 eV (15%) in HSE06-D3(BJ), 0.43 eV (19%) in rev-vdW-DF2, 0.49 eV (21%) in RPBE. Of 8 differences over 0.3 eV between those cases, r²SCAN+rVV10 had the right sign in 8, and was off by 0.63 eV (39%) on average. Most of the references rest on desorption peaks with an assumed prefactor, and are uncertain by about 15%. The largest misses, on diamond, are each for one mechanism. RPBE has no dispersion term, so can put a state that dispersion binds, as it does a large adsorbed molecule, far too high. The methods' agreement is therefore also counted without it. A value “on a cluster” is a hybrid's on the slab, corrected to the named method on a cluster that is cut from it, and so isn't independent of that hybrid's."], "members": [{"member": "at neighbouring atoms of two dimers in one row (Ge–Br and Ge–H)", "r²SCAN+rVV10": 2.55, "HSE06-D3(BJ)": 2.58, "rev-vdW-DF2": 2.1, "RPBE": 1.81, "ωB97M-V on a cluster": 2.65}, {"member": "at neighbouring atoms of two dimers in one row (Ge–Br and Sn–H)", "note": "Its own record lists a doubt.", "r²SCAN+rVV10": 2.12, "HSE06-D3(BJ)": 2.18, "rev-vdW-DF2": 1.7, "RPBE": 1.39, "ωB97M-V on a cluster": 2.26}], "agreement": {"margin": 0.03, "all methods but RPBE and ωB97M-V on a cluster": {"on_each_member's_sign": {"agree": 2, "disagree": 0}, "on_each_pair's_order": {"agree": 1, "disagree": 0}}, "all methods": {"on_each_member's_sign": {"agree": 2, "disagree": 0}, "on_each_pair's_order": {"agree": 1, "disagree": 0}}, "HSE06-D3(BJ) against r²SCAN+rVV10": {"on_each_member's_sign": {"agree": 2, "disagree": 0}, "on_each_pair's_order": {"agree": 1, "disagree": 0}, "mean_difference": 0.045, "mean_absolute_difference_as_percent_of_the_mean_size": 1.9, "mean_absolute_difference_in_changes_between_members_as_percent_of_their_mean_size": 7.0}, "rev-vdW-DF2 against r²SCAN+rVV10": {"on_each_member's_sign": {"agree": 2, "disagree": 0}, "on_each_pair's_order": {"agree": 1, "disagree": 0}, "mean_difference": -0.435, "mean_absolute_difference_as_percent_of_the_mean_size": 18.6, "mean_absolute_difference_in_changes_between_members_as_percent_of_their_mean_size": 7.0}, "RPBE against r²SCAN+rVV10": {"on_each_member's_sign": {"agree": 2, "disagree": 0}, "on_each_pair's_order": {"agree": 1, "disagree": 0}, "mean_difference": -0.735, "mean_absolute_difference_as_percent_of_the_mean_size": 31.5, "mean_absolute_difference_in_changes_between_members_as_percent_of_their_mean_size": 2.3}, "ωB97M-V on a cluster against r²SCAN+rVV10": {"on_each_member's_sign": {"agree": 2, "disagree": 0}, "on_each_pair's_order": {"agree": 1, "disagree": 0}, "mean_difference": 0.12, "mean_absolute_difference_as_percent_of_the_mean_size": 5.1, "mean_absolute_difference_in_changes_between_members_as_percent_of_their_mean_size": 9.3}}}]}